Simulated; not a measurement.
{"formula": "La2Pt4Zn3Sn", "space_group": "P-4m2", "property": "relaxed structure and formation energy", "method": {"name": "r²SCAN", "program": "our DFT code", "known_error": "On alloys and other crystals with few anions or none in our tests, it missed measured formation enthalpies by 0.05 eV per atom and volumes by 1.5% on average. Its competing phases and elements may have used any of our builds. Put on one zero, their energies agreed within 0.13 meV per atom in nine of ten, but about one magnetic run in fifty ended in another state."}, "notes": ["A learned potential took the relaxation's first steps, and DFT finished it. No distortion of lower symmetry was looked for, except any that an order of spins or orbitals brings, so the crystal may be unstable against one.", "The values with spin–orbit coupling rest on a further run, with no atom moved. All the others leave it out. In our tests on six compounds, our DFT code and VASP differed by 0.01 eV per atom on average in the coupling's effect on the formation energy.", "The hull is built from a list of measured and predicted phases of these elements, in the same method. Most of those were relaxed by a learned potential and then loosely by DFT, which in a few left the potential's cell as it was.", "In our tests the cohesive energies of 22 transition metals missed by 0.4 eV per atom on average, and a compound carries its elements' errors in proportion.", "The states at the Fermi level are averaged over about 0.1 eV.", "A label such as Pt1 counts that element's sites, in the structure's order.", "Our list of phases has no other structure of this formula, so none was compared.", "r²SCAN puts grey tin, the reference for Sn, about 0.1 eV per atom too far below white tin, the metal (against the real difference in Mehl et al., arXiv:2010.07168). So a metal's formation energy can be about 0.1 eV too high for each Sn atom, as our fit to measured intermetallics also finds, with a wide scatter. That changes its energy above the hull only where elemental Sn is a competing phase."], "caution": "Some of these results are doubtful; see the notes after them.", "values": {"formation_energy_eV_per_atom": -0.888, "energy_above_hull_meV_per_atom": 46, "cohesive_energy_eV_per_atom": 4.71, "band_gap_eV": 0.0, "states_at_fermi_level_per_eV_per_atom": 0.57, "unenhanced_sommerfeld_coefficient_mJ_per_K2_per_mol_of_atoms": 1.34, "density_g_per_cm3": 11.35, "volume_Å3_per_atom": 20.08, "magnetic_order": "none", "formation_energy_with_spin_orbit_eV_per_atom": -0.866, "band_gap_with_spin_orbit_eV": 0.0, "states_at_fermi_level_with_spin_orbit_per_eV_per_atom": 0.54, "dimensions_of_bonding": 3, "is_polar": false, "nearest_neighbours_Å": {"Pt–Zn": 2.48, "Pt–Sn": 2.65, "La–Zn": 3.31}, "neighbours": {"La": "6 Zn (4 at 3.31 and 2 at 3.53 Å), 8 Pt (4 at 3.32 and 4 at 3.34 Å) and 2 Sn at 3.53 Å", "Pt1 and Pt2": "4 Zn at 2.54 Å, 4 Pt at 3.08 Å and 4 La at 3.32 Å [distorted cuboctahedron]", "Pt3": "3 Zn (1 at 2.48 and 2 at 2.65 Å), 2 Sn at 2.65 Å and 4 La at 3.34 Å", "Zn1": "4 Pt at 2.65 Å, 4 Sn at 3.08 Å and 4 La at 3.53 Å [distorted cuboctahedron]", "Zn2": "5 Pt (1 at 2.48 and 4 at 2.54 Å) and 4 La at 3.31 Å", "Sn": "4 Pt at 2.65 Å, 4 Zn at 3.08 Å and 4 La at 3.53 Å [distorted cuboctahedron]"}, "lowest_mixture_of_other_formulas": [{"formula": "LaPt3Zn2", "space_group": "P6/mmm", "share_of_atoms": 0.48, "formation_energy_eV_per_atom": -0.927, "structure_is_by_analogy": true}, {"formula": "LaPt2Zn4", "space_group": "P4_2/mnm", "share_of_atoms": 0.245, "formation_energy_eV_per_atom": -0.74, "structure_is_from": "Alexandria"}, {"formula": "LaPtSn", "space_group": "P-62m", "share_of_atoms": 0.21, "formation_energy_eV_per_atom": -1.159, "structure_is_from": "the Materials Project"}, {"formula": "La3Pt4Sn6", "space_group": "P2_1/m", "share_of_atoms": 0.065, "formation_energy_eV_per_atom": -0.992, "structure_is_by_analogy": true}], "energy_above_that_mixture_meV_per_atom": 46}, "structure": {"cell": {"a": 4.361, "c": 10.561}, "sites": [["La", "2g", 0, 0.5, 0.2372], ["Pt", "1a", 0, 0, 0], ["Pt", "1b", 0.5, 0.5, 0], ["Pt", "2g", 0, 0.5, 0.642], ["Zn", "1c", 0.5, 0.5, 0.5], ["Zn", "2g", 0, 0.5, 0.8765], ["Sn", "1d", 0, 0, 0.5]], "relaxed_in": "r²SCAN", "before_relaxation": {"source": "a calculated one from the Alexandria database", "space_group": "P-4m2", "cell": {"a": 4.445, "c": 10.441}, "sites": [["La", "2g", 0, 0.5, 0.2326], ["Pt", "1a", 0, 0, 0], ["Pt", "1b", 0.5, 0.5, 0], ["Pt", "2g", 0, 0.5, 0.6399], ["Zn", "1c", 0.5, 0.5, 0.5], ["Zn", "2g", 0, 0.5, 0.8783], ["Sn", "1d", 0, 0, 0.5]]}}, "notes_on_the_results": {"notes": ["In a separate calculation of its elastic constants at 0 K, a strain lowered the structure's energy, so it came out mechanically unstable. These values are for it undistorted.", "The formation energy is relative to double hcp La, fcc Pt, hcp Zn and grey Sn.", "No lower state came from starting with parallel or opposed spins. The first, coarse run had moments, which died in the relaxation."]}, "run_times": {"relaxation_and_ground_state": ["The learned potential PET-MAD, first guess at the structure, which DFT may not use (10 atoms): 15 s on 4 vCPUs (AMD EPYC).", "Our DFT code, r²SCAN single point, 9 runs (10 atoms): from 14 s (196 k-points, light settings) to 34 s (432 k-points) on 4 vCPUs (AMD EPYC), summing to 3.4 min.", "Our DFT code, r²SCAN single point, 3 runs (20 atoms, spin-polarised, light settings): from 22 s (98 k-points) to 38 s (128 k-points) on 16 vCPUs (AMD EPYC), summing to 85 s.", "Our DFT code, r²SCAN relaxation, 2 runs (10 atoms, 196 k-points, spin-polarised, 4 steps): 22 to 24 s each on 16 vCPUs (AMD EPYC).", "Our DFT code, r²SCAN single point with band energies (10 atoms, 256 k-points, bands at 115 k-points): 11 s on 16 vCPUs (AMD EPYC).", "Our DFT code, r²SCAN single point with density of states (10 atoms, 147 k-points, 1,176-point k-mesh for the density of states): 11 s on 16 vCPUs (AMD EPYC).", "Our DFT code, r²SCAN+SOC single point with density of states (10 atoms, 147 k-points, 1,176-point k-mesh for the density of states): 41 s on 16 vCPUs (AMD EPYC).", "Together these used 66 vCPU-minutes."]}}